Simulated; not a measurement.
{"formula": "Ti4TaMo", "space_group": "C2/m", "property": "plasma frequency and Fermi velocity", "method": {"name": "r²SCAN", "program": "The DFT code and BoltzTraP2 26.3.1", "known_error": "In our tests on 28 metals, its plasma frequencies missed the measured ones by 13% in the median and were mostly too high, most of all in the magnets Fe and FeSn, at 1.7 and 2.6 times the measured."}, "notes": ["BoltzTraP2 interpolated the bands from 12798 irreducible k-points. The sums over the Fermi surface are at 300 K, without spin–orbit coupling. The plasma frequency is Drude's, unscreened. All electrons are taken to have one mean free path λ, which isn't calculated. Correlations that make electrons heavier are left out.", "These are the figures of the magnetic order that is given, and can change much with that order."], "caution": "The crystal's structure or ground state is in some doubt; see the notes after the results.", "structure": {"cell": {"a": 9.658, "b": 4.556, "c": 5.59, "beta": 124.65}, "sites": [["Ti", "4i", 0.3065, 0, 0.6599], ["Ti", "4i", 0.3465, 0, 0.188], ["Ta", "2a", 0, 0, 0], ["Mo", "2c", 0, 0, 0.5]], "relaxed_in": "r²SCAN", "starting_structure": "a calculated one from the Alexandria database"}, "values": {"plasma_frequency_eV": 3.14, "rms_fermi_velocity_1e5_m_per_s": 2.31, "resistivity_times_mean_free_path_1e-16_ohm_m2": 13.0, "lowest_plasma_frequency_eV": 2.96, "highest_plasma_frequency_eV": 3.33, "resistivity_times_mean_free_path_along_best_axis_1e-16_ohm_m2": 11.2, "resistivity_times_mean_free_path_along_worst_axis_1e-16_ohm_m2": 15.2}, "ground_state": {"method": "r²SCAN", "program": "dft", "energy_above_hull_meV_per_atom": 46, "magnetic_order": "antiferromagnetic", "kind_of_order_is_decided_in_this_method": false}, "notes_on_the_results": {"notes": ["The plasma frequency is 3.33 eV along b, 3.13 at 12° from the normal to the ab plane and 2.96 at 12° from a, with a root mean square of 3.14. On their own k-mesh, these sums have 1.20 states per eV and atom at the Fermi level.", "The resistivity times λ is 11.2 × 10⁻¹⁶ Ω m² along b, 13.1 at 11° from c and 15.2 at 11° from the normal to the bc plane, with a harmonic mean of 13.0.", "The remaining notes are on the crystal's structure and ground state.", "The magnetic order is undecided, since the lowest states are too close to rank with confidence. Only some starts reach its moments, and DFT often gives such a metal moments that the real one lacks, so this one's may not be real."]}, "run_times": {"this_property": ["r²SCAN single point with band energies, 45 runs (12 atoms, 512 k-points, spin-polarised): from 44 s (bands at 113 k-points) to 2.6 min (bands at 609 k-points) on 16 vCPUs (AMD EPYC), summing to 68 min.", "BoltzTraP2, band interpolation and Boltzmann transport, 4 runs (12 atoms, 24 bands): from 6 s (113 irreducible k-points) to 33 s (2,101 irreducible k-points) on 4 vCPUs (AMD EPYC), summing to 56 s.", "BoltzTraP2, band interpolation and Boltzmann transport, 2 runs (12 atoms, 24 bands): 1.7 min (6,282 irreducible k-points) and 12 min (12,798 irreducible k-points) on 32 vCPUs.", "Together these used 25 vCPU-hours."]}}